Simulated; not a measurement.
{"formula": "Ca3Cu8Sn4", "space_group": "P6_3mc", "property": "Bader charges", "method": {"name": "r²SCAN, with Bader's analysis of the density", "program": "our DFT code", "known_error": "In our tests on over 100 crystals, our DFT code's and VASP's mean charges of an element differed by 0.01 e in the median, and by about 0.3 e at most, in perchlorates, where our DFT code's match a calculation with all the electrons."}, "notes": ["Sites are numbered by element in the order of the structure's list, and are given only where an element's atoms differ by 0.05 e or more.", "A Bader charge is not an oxidation state: in a salt it's usually smaller, and in an alloy it also counts how the atoms share the space.", "Our own script averages the atoms' charges, and gives any maximum of the density on a bond between two like atoms of a non-metal or metalloid to those atoms.", "Electrons between the atoms, as in an electride, count as an atom's unless the density has a maximum there.", "The values leave out spin–orbit coupling."], "structure": {"cell": {"a": 9.098, "c": 7.667}, "sites": [["Ca", "6c", 0.4755, 0.5245, 0], ["Cu", "2a", 0, 0, 0.2232], ["Cu", "2b", "1/3", "2/3", 0.3352], ["Cu", "6c", 0.101, 0.899, 0.9752], ["Cu", "6c", 0.1626, 0.8374, 0.6664], ["Sn", "2b", "1/3", "2/3", 0.6926], ["Sn", "6c", 0.1685, 0.8315, 0.2927]], "relaxed_in": "r²SCAN", "starting_structure": "a calculated one from the Materials Project"}, "values": {"mean_charges_e": {"Ca": 1.37, "Cu": -0.26, "Sn": -0.51}, "charges_of_unlike_sites_e": {"Cu1": -0.09, "Cu2": -0.48, "Cu3": -0.22, "Cu4": -0.28, "Sn1": -0.88, "Sn2": -0.38}, "mean_basin_volumes_Å3": {"Ca": 14.3, "Cu": 15.4, "Sn": 27.2}}, "ground_state": {"method": "r²SCAN", "program": "our DFT code", "energy_above_hull_meV_per_atom": 5, "magnetic_order": "none"}, "run_times": {"this_property": ["Our DFT code, r²SCAN single point with Bader charges (30 atoms, 252 k-points): 84 s on 16 vCPUs (AMD EPYC)."]}}